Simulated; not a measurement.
{"series": "Wet etching by water, with 3 further water molecules: Si(OH)₃ bound to a substituted Si", "what_changes": "the group that leaves", "about": "These values are gathered from the members' own records, and the series may have further members that aren't given here. A pair of members is compared in the methods that have both. The methods disagree on it if two put it in opposite orders, each by more than any stated margin, and it's otherwise too close to tell if one is within that margin. Signs are counted likewise. A percentage is null where the mean size is within the margin. Agreement between methods doesn't show that they're right.", "quantities": [{"quantity": "the free-energy barrier at 25 °C, in kJ/mol, as the largest rise from the separate reactants, their complex or an intermediate", "methods_and_checks": ["Each cluster is a free molecule, whose name gives the bond that breaks after a dash, or as atoms 1 and 2 of its SMILES, and one step's rate isn't a film's etch rate. The functionals' values are def2-TZVPD single points by PySCF 2.15.1, in SMD water unless another continuum is named, on B3LYP-D4's structures, which a learned potential proposed, and with B3LYP-D4's vibrations. Any CCSD(T) is Psi4 1.11's DLPNO, with MP2's correction to the basis limit and ωB97M-V's solvation. The separate reactants are the cluster alone, and the etchant with its waters, each at 1 mol/L but for water, which is pure. Every method's barrier is along the path whose top is the lowest found by ωB97M-V, though it may start from a minimum beside that path, and every method's highest free energy is on that same path, which needn't be the lowest by the other methods. These calculations missed their check against measurements. ωB97M-V's barriers are 13 kJ/mol (17%) off on average for molecules in water, and order 49 of 53 clearly different pairs rightly, but its differences are about as far off as the measured ones are large. Against films' etch rates it's 27 kJ/mol (30%) off for Si, Ge and their compounds, and 44 (54%) too low for metals' oxides. It orders only 24 of 35 clear pairs of films rightly, and wrongly makes nitride faster than silica in dilute HF, and Ge slower than Si in H₂O₂."], "members": [{"member": "Si(OH)₃–SiH₃", "note": "Associative.", "ωB97M-V": 97.6, "PBE0-D3(BJ)": 94.2, "r²SCAN-D4": 89.8, "LC-ωPBE-D3(BJ)": 112.4, "CCSD(T)": 111.8, "ωB97M-V in C-PCM": 103.9}, {"member": "Si(OH)₃–SiH₂OH", "note": "Associative.", "ωB97M-V": 106.6, "PBE0-D3(BJ)": 106.8, "r²SCAN-D4": 103.4, "LC-ωPBE-D3(BJ)": 121.9, "CCSD(T)": 122.1, "ωB97M-V in C-PCM": 110.4}, {"member": "Si(OH)₃–Si(OH)₃", "note": "Associative.", "ωB97M-V": 107.5, "PBE0-D3(BJ)": 108.7, "r²SCAN-D4": 105.2, "LC-ωPBE-D3(BJ)": 123.9, "ωB97M-V in C-PCM": 115.9}, {"member": "Si(OH)₃–SiH₂F", "note": "Associative.", "ωB97M-V": 97.0, "PBE0-D3(BJ)": 96.7, "r²SCAN-D4": 91.7, "LC-ωPBE-D3(BJ)": 112.8, "CCSD(T)": 114.2, "ωB97M-V in C-PCM": 104.0}, {"member": "Si(OH)₃–SiF₃", "note": "Associative.", "ωB97M-V": 50.6, "PBE0-D3(BJ)": 58.8, "r²SCAN-D4": 60.6, "LC-ωPBE-D3(BJ)": 65.6, "ωB97M-V in C-PCM": 57.9}, {"member": "Si(OH)₃–SiH₂CH₃", "note": "Associative.", "ωB97M-V": 122.5, "PBE0-D3(BJ)": 120.2, "r²SCAN-D4": 115.6, "LC-ωPBE-D3(BJ)": 139.6, "CCSD(T)": 135.6, "ωB97M-V in C-PCM": 130.2}, {"member": "Si(OH)₃–SiH₂BH₃⁻", "note": "Associative.", "ωB97M-V": 159.7, "PBE0-D3(BJ)": 150.2, "r²SCAN-D4": 146.1, "LC-ωPBE-D3(BJ)": 172.3, "CCSD(T)": 169.5, "ωB97M-V in C-PCM": 165.8}, {"member": "Si(OH)₃–SiH₂PH₂", "note": "Associative.", "ωB97M-V": 94.5, "PBE0-D3(BJ)": 91.8, "r²SCAN-D4": 87.4, "LC-ωPBE-D3(BJ)": 110.0, "CCSD(T)": 107.7, "ωB97M-V in C-PCM": 99.9}], "agreement": {"margin": 4.0, "all methods": {"on_each_member's_sign": {"agree": 8, "disagree": 0}, "on_each_pair's_order": {"agree": 24, "disagree": 0, "too_close_to_tell": 4}}, "PBE0-D3(BJ) against ωB97M-V": {"on_each_member's_sign": {"agree": 8, "disagree": 0}, "on_each_pair's_order": {"agree": 24, "disagree": 0, "too_close_to_tell": 4}, "mean_difference": -1.07, "mean_absolute_difference_as_percent_of_the_mean_size": 3.3, "mean_absolute_difference_in_changes_between_members_as_percent_of_their_mean_size": 16.7}, "r²SCAN-D4 against ωB97M-V": {"on_each_member's_sign": {"agree": 8, "disagree": 0}, "on_each_pair's_order": {"agree": 24, "disagree": 0, "too_close_to_tell": 4}, "mean_difference": -4.52, "mean_absolute_difference_as_percent_of_the_mean_size": 6.7, "mean_absolute_difference_in_changes_between_members_as_percent_of_their_mean_size": 21.8}, "LC-ωPBE-D3(BJ) against ωB97M-V": {"on_each_member's_sign": {"agree": 8, "disagree": 0}, "on_each_pair's_order": {"agree": 24, "disagree": 0, "too_close_to_tell": 4}, "mean_difference": 15.3, "mean_absolute_difference_as_percent_of_the_mean_size": 14.7, "mean_absolute_difference_in_changes_between_members_as_percent_of_their_mean_size": 4.5}, "ωB97M-V in C-PCM against ωB97M-V": {"on_each_member's_sign": {"agree": 8, "disagree": 0}, "on_each_pair's_order": {"agree": 24, "disagree": 0, "too_close_to_tell": 4}, "mean_difference": 6.5, "mean_absolute_difference_as_percent_of_the_mean_size": 6.2, "mean_absolute_difference_in_changes_between_members_as_percent_of_their_mean_size": 5.1}, "CCSD(T) against ωB97M-V": {"on_each_member's_sign": {"agree": 6, "disagree": 0}, "on_each_pair's_order": {"agree": 12, "disagree": 0, "too_close_to_tell": 3}, "mean_difference": 13.8, "mean_absolute_difference_as_percent_of_the_mean_size": 12.2, "mean_absolute_difference_in_changes_between_members_as_percent_of_their_mean_size": 11.0}}}, {"quantity": "the path's highest free energy above the separate reactants at 25 °C, in kJ/mol", "methods_and_checks": ["Each cluster is a free molecule, whose name gives the bond that breaks after a dash, or as atoms 1 and 2 of its SMILES, and one step's rate isn't a film's etch rate. The functionals' values are def2-TZVPD single points by PySCF 2.15.1, in SMD water unless another continuum is named, on B3LYP-D4's structures, which a learned potential proposed, and with B3LYP-D4's vibrations. Any CCSD(T) is Psi4 1.11's DLPNO, with MP2's correction to the basis limit and ωB97M-V's solvation. The separate reactants are the cluster alone, and the etchant with its waters, each at 1 mol/L but for water, which is pure. Every method's barrier is along the path whose top is the lowest found by ωB97M-V, though it may start from a minimum beside that path, and every method's highest free energy is on that same path, which needn't be the lowest by the other methods. These calculations missed their check against measurements. ωB97M-V's barriers are 13 kJ/mol (17%) off on average for molecules in water, and order 49 of 53 clearly different pairs rightly, but its differences are about as far off as the measured ones are large. Against films' etch rates it's 27 kJ/mol (30%) off for Si, Ge and their compounds, and 44 (54%) too low for metals' oxides. It orders only 24 of 35 clear pairs of films rightly, and wrongly makes nitride faster than silica in dilute HF, and Ge slower than Si in H₂O₂."], "members": [{"member": "Si(OH)₃–SiH₃", "ωB97M-V": 97.6, "PBE0-D3(BJ)": 94.2, "r²SCAN-D4": 89.8, "LC-ωPBE-D3(BJ)": 112.4, "CCSD(T)": 111.8, "ωB97M-V in C-PCM": 103.9}, {"member": "Si(OH)₃–SiH₂OH", "ωB97M-V": 106.6, "PBE0-D3(BJ)": 103.8, "r²SCAN-D4": 98.9, "LC-ωPBE-D3(BJ)": 121.9, "CCSD(T)": 122.1, "ωB97M-V in C-PCM": 110.4}, {"member": "Si(OH)₃–Si(OH)₃", "ωB97M-V": 107.5, "PBE0-D3(BJ)": 108.7, "r²SCAN-D4": 105.2, "LC-ωPBE-D3(BJ)": 123.9, "ωB97M-V in C-PCM": 115.9}, {"member": "Si(OH)₃–SiH₂F", "ωB97M-V": 97.0, "PBE0-D3(BJ)": 96.7, "r²SCAN-D4": 91.7, "LC-ωPBE-D3(BJ)": 112.8, "CCSD(T)": 114.2, "ωB97M-V in C-PCM": 104.0}, {"member": "Si(OH)₃–SiF₃", "ωB97M-V": 50.6, "PBE0-D3(BJ)": 58.2, "r²SCAN-D4": 58.4, "LC-ωPBE-D3(BJ)": 65.6, "ωB97M-V in C-PCM": 57.9}, {"member": "Si(OH)₃–SiH₂CH₃", "ωB97M-V": 122.5, "PBE0-D3(BJ)": 120.2, "r²SCAN-D4": 115.6, "LC-ωPBE-D3(BJ)": 139.6, "CCSD(T)": 135.6, "ωB97M-V in C-PCM": 130.2}, {"member": "Si(OH)₃–SiH₂BH₃⁻", "ωB97M-V": 159.7, "PBE0-D3(BJ)": 150.2, "r²SCAN-D4": 146.1, "LC-ωPBE-D3(BJ)": 172.3, "CCSD(T)": 169.5, "ωB97M-V in C-PCM": 165.8}, {"member": "Si(OH)₃–SiH₂PH₂", "ωB97M-V": 94.5, "PBE0-D3(BJ)": 91.8, "r²SCAN-D4": 87.4, "LC-ωPBE-D3(BJ)": 110.0, "CCSD(T)": 107.7, "ωB97M-V in C-PCM": 99.9}], "agreement": {"margin": 4.0, "all methods": {"on_each_member's_sign": {"agree": 8, "disagree": 0}, "on_each_pair's_order": {"agree": 24, "disagree": 0, "too_close_to_tell": 4}}, "PBE0-D3(BJ) against ωB97M-V": {"on_each_member's_sign": {"agree": 8, "disagree": 0}, "on_each_pair's_order": {"agree": 24, "disagree": 0, "too_close_to_tell": 4}, "mean_difference": -1.52, "mean_absolute_difference_as_percent_of_the_mean_size": 3.6, "mean_absolute_difference_in_changes_between_members_as_percent_of_their_mean_size": 16.0}, "r²SCAN-D4 against ωB97M-V": {"on_each_member's_sign": {"agree": 8, "disagree": 0}, "on_each_pair's_order": {"agree": 24, "disagree": 0, "too_close_to_tell": 4}, "mean_difference": -5.36, "mean_absolute_difference_as_percent_of_the_mean_size": 7.0, "mean_absolute_difference_in_changes_between_members_as_percent_of_their_mean_size": 19.6}, "LC-ωPBE-D3(BJ) against ωB97M-V": {"on_each_member's_sign": {"agree": 8, "disagree": 0}, "on_each_pair's_order": {"agree": 24, "disagree": 0, "too_close_to_tell": 4}, "mean_difference": 15.3, "mean_absolute_difference_as_percent_of_the_mean_size": 14.7, "mean_absolute_difference_in_changes_between_members_as_percent_of_their_mean_size": 4.5}, "ωB97M-V in C-PCM against ωB97M-V": {"on_each_member's_sign": {"agree": 8, "disagree": 0}, "on_each_pair's_order": {"agree": 24, "disagree": 0, "too_close_to_tell": 4}, "mean_difference": 6.5, "mean_absolute_difference_as_percent_of_the_mean_size": 6.2, "mean_absolute_difference_in_changes_between_members_as_percent_of_their_mean_size": 5.1}, "CCSD(T) against ωB97M-V": {"on_each_member's_sign": {"agree": 6, "disagree": 0}, "on_each_pair's_order": {"agree": 12, "disagree": 0, "too_close_to_tell": 3}, "mean_difference": 13.8, "mean_absolute_difference_as_percent_of_the_mean_size": 12.2, "mean_absolute_difference_in_changes_between_members_as_percent_of_their_mean_size": 11.0}}}, {"quantity": "the free energy of the whole reaction with the neutral reagent, between separate molecules with no explicit water at 25 °C, in kJ/mol", "methods_and_checks": ["Each cluster is a free molecule, whose name gives the bond that breaks after a dash, or as atoms 1 and 2 of its SMILES, and one step's rate isn't a film's etch rate. The functionals' values are def2-TZVPD single points by PySCF 2.15.1, in SMD water unless another continuum is named, on B3LYP-D4's structures, which a learned potential proposed, and with B3LYP-D4's vibrations. Any CCSD(T) is Psi4 1.11's DLPNO, with MP2's correction to the basis limit and ωB97M-V's solvation. The separate reactants are the cluster alone, and the etchant with its waters, each at 1 mol/L but for water, which is pure.", "Against eight measured equilibria, ωB97M-V's net reactions are 28 kJ/mol (109%) too favourable for the four in which HF replaces a borate's OH, and 6 (47%) off on average for the rest."], "members": [{"member": "Si(OH)₃–SiH₃", "ωB97M-V": -129.6, "PBE0-D3(BJ)": -109.9, "r²SCAN-D4": -124.5, "LC-ωPBE-D3(BJ)": -115.9, "CCSD(T)": -125.7, "ωB97M-V in C-PCM": -133.7}, {"member": "Si(OH)₃–SiH₂OH", "ωB97M-V": -138.9, "PBE0-D3(BJ)": -119.5, "r²SCAN-D4": -134.3, "LC-ωPBE-D3(BJ)": -124.7, "CCSD(T)": -135.7, "ωB97M-V in C-PCM": -142.7}, {"member": "Si(OH)₃–Si(OH)₃", "ωB97M-V": -143.4, "PBE0-D3(BJ)": -124.2, "r²SCAN-D4": -137.9, "LC-ωPBE-D3(BJ)": -128.9, "CCSD(T)": -141.4, "ωB97M-V in C-PCM": -147.3}, {"member": "Si(OH)₃–SiH₂F", "ωB97M-V": -137.6, "PBE0-D3(BJ)": -117.8, "r²SCAN-D4": -132.2, "LC-ωPBE-D3(BJ)": -123.5, "CCSD(T)": -134.9, "ωB97M-V in C-PCM": -141.1}, {"member": "Si(OH)₃–SiF₃", "ωB97M-V": -138.6, "PBE0-D3(BJ)": -120.6, "r²SCAN-D4": -134.2, "LC-ωPBE-D3(BJ)": -125.0, "CCSD(T)": -138.6, "ωB97M-V in C-PCM": -141.8}, {"member": "Si(OH)₃–SiH₂CH₃", "ωB97M-V": -133.1, "PBE0-D3(BJ)": -113.4, "r²SCAN-D4": -128.6, "LC-ωPBE-D3(BJ)": -118.9, "CCSD(T)": -129.7, "ωB97M-V in C-PCM": -137.5}, {"member": "Si(OH)₃–SiH₂BH₃⁻", "ωB97M-V": -125.7, "PBE0-D3(BJ)": -107.0, "r²SCAN-D4": -121.3, "LC-ωPBE-D3(BJ)": -113.5, "CCSD(T)": -121.9, "ωB97M-V in C-PCM": -131.2}, {"member": "Si(OH)₃–SiH₂PH₂", "ωB97M-V": -127.7, "PBE0-D3(BJ)": -106.4, "r²SCAN-D4": -120.9, "LC-ωPBE-D3(BJ)": -112.9, "CCSD(T)": -123.5, "ωB97M-V in C-PCM": -133.5}], "agreement": {"margin": 4.0, "all methods": {"on_each_member's_sign": {"agree": 8, "disagree": 0}, "on_each_pair's_order": {"agree": 17, "disagree": 0, "too_close_to_tell": 11}}, "PBE0-D3(BJ) against ωB97M-V": {"on_each_member's_sign": {"agree": 8, "disagree": 0}, "on_each_pair's_order": {"agree": 20, "disagree": 0, "too_close_to_tell": 8}, "mean_difference": 19.5, "mean_absolute_difference_as_percent_of_the_mean_size": 14.5, "mean_absolute_difference_in_changes_between_members_as_percent_of_their_mean_size": 14.4}, "r²SCAN-D4 against ωB97M-V": {"on_each_member's_sign": {"agree": 8, "disagree": 0}, "on_each_pair's_order": {"agree": 18, "disagree": 0, "too_close_to_tell": 10}, "mean_difference": 5.09, "mean_absolute_difference_as_percent_of_the_mean_size": 3.8, "mean_absolute_difference_in_changes_between_members_as_percent_of_their_mean_size": 12.1}, "LC-ωPBE-D3(BJ) against ωB97M-V": {"on_each_member's_sign": {"agree": 8, "disagree": 0}, "on_each_pair's_order": {"agree": 20, "disagree": 0, "too_close_to_tell": 8}, "mean_difference": 13.9, "mean_absolute_difference_as_percent_of_the_mean_size": 10.4, "mean_absolute_difference_in_changes_between_members_as_percent_of_their_mean_size": 11.5}, "CCSD(T) against ωB97M-V": {"on_each_member's_sign": {"agree": 8, "disagree": 0}, "on_each_pair's_order": {"agree": 20, "disagree": 0, "too_close_to_tell": 8}, "mean_difference": 2.9, "mean_absolute_difference_as_percent_of_the_mean_size": 2.2, "mean_absolute_difference_in_changes_between_members_as_percent_of_their_mean_size": 20.1}, "ωB97M-V in C-PCM against ωB97M-V": {"on_each_member's_sign": {"agree": 8, "disagree": 0}, "on_each_pair's_order": {"agree": 19, "disagree": 0, "too_close_to_tell": 9}, "mean_difference": -4.27, "mean_absolute_difference_as_percent_of_the_mean_size": 3.2, "mean_absolute_difference_in_changes_between_members_as_percent_of_their_mean_size": 14.3}}}]}